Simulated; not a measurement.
{"material": "amorphous HfSiO₄", "defect": "Ni in place of Hf", "method": "These results are calculated by density functional theory, in the hybrid HSE06 unless a key names another functional. The film is modelled by 6 periodic cells, with no surface, which were chosen from 8 for a low energy, a wide gap and few dangling bonds. First the learned potential PET-MAD-S 1.6 quenched them from the melt at about 70 K/ps, with springs to keep hot anions from pairing. r²SCAN then aged each by keeping whichever of over 100 local disturbances lowered it, and r²SCAN+rVV10 relaxed it to zero stress. Plain r²SCAN then relaxed its atoms once more. Each site is a random Hf atom of a cell. The film only relaxes about the defect, and isn't melted or annealed with it, so an impurity that was there during growth may be bonded otherwise. Our plane-wave PAW DFT code relaxed each charge at fixed volume and spin, first in r²SCAN (500 eV) from distorted starts and from the neighbouring charges' structures, and then in HSE06 (450 eV) from the best of those, and at some sites also from the bond that two holes make in the cell with nothing added, at Γ. Spin–orbit coupling and zero-point motion are left out. Charged cells have Kumagai and Oba's correction, and vertical levels that of Gake et al., both in our own code, with the film's dielectric constants from perturbation theory in r²SCAN, at Γ in one to three of its cells. A carrier that is trapped away from the defect gets a point charge of its own, even in a neutral cell. Where such a neutral has one pair and no spin, the defect's point charge is shifted by the dipole of the ions' moves. With a distant carrier the correction is rough, and can be off by more than the error stated below.", "known_error": "In our tests, mostly on vacancies, H and main-group guests in oxides and nitrides, a site's thermodynamic level in HSE06 moved by 0.05 eV in VASP at the same structures (root mean square), by 0.2 in a cell four times as large, and by 0.2 with 60% more starts, which moved a mean of six sites by 0.1. Most hardly moved, and a few by 1 eV or more. Those starts moved HSE06's vertical levels by 0.4 eV, and formation energies in both HSE06 and r²SCAN by 0.2, apart from two sites in Si₃N₄. Where we compared them, HSE06's gaps of such cells lay from about 1.5 eV under measured ones (SiO₂ and AlN) to about 1 over (Nb₂O₅), so whether a level near an edge is in a real film's gap isn't settled.", "check_against_measurements": "In HSE06, eleven vertical levels in amorphous oxides were 0.9 eV from measured absorption, photoemission and detrapping energies (root mean square), which misses our bar of 0.6, though an absorption also has the attraction that these leave out. The error in a change was 1.2 eV, against 2.1 for predicting none. HSE06's thermodynamic levels in two silicate glasses failed against redox potentials in melts: under 80% of pairs were in order, and changes were worse than predicting none. A melt compensates each charge and these cells don't, and the errors follow the defect's charge, by about 1 eV for each unit.", "definitions": "A level is the Fermi level at which two relaxed charges are equal in energy, whatever barrier lies between them. A vertical level keeps the atoms of its first charge, and has no attraction between electron and hole. Each method's edges are its own highest filled and lowest empty levels of the same cell with nothing added. They can be tail states, and they and the film's own traps can lie on the miscoordinated atoms that a fast quench leaves. U is the level at which a charge gains an electron less that at which it loses one. It is given only at sites where every carrier is on or beside the defect, and the spin on the Ni changes in both steps with no bond between anions made or broken, so its mean needn't be the difference of the mean levels. A carrier counts as spread if under about half of it lies in a sphere of 15 atoms' volume. So small a cell can't hold a shallow, hydrogen-like state. A state with no unpaired electron is spin-restricted. Each method has its own state of each charge, which is the lowest that it found before any correction, except that one with a spread carrier has to be 0.7 eV lower to count, and one with a carrier trapped elsewhere 0.5 eV. Charges that weren't tried can be lower, as the film itself can trap further carriers. A bond is any contact within 0.45 Å of the covalent radii's sum that no third atom bridges at over 80°. But two cations, or two anions, that have two N or O neighbours in common count as bonded only if they share a filled orbital near the gap. Formation energies have the Fermi level at the method's own valence edge, and exchange atoms with fcc Ni and hcp Hf. They leave out what the glass itself gained, where undoing the defect shows a gain. If the Ni held all the change, its formal valence would be the charge plus 4. An atom's spin or share is that in its Voronoi cell. Where a state lists contacts between the film's cations, two that have an N or O neighbour in common appear only if they share a filled orbital near the gap. A real bond can be missing from that list.", "charges_tried": ["+1", "0", "−1", "−2", "−3"], "site": "2 of 6", "place_angstrom": [5.75, 0.67, 1.84], "bonds_of_the_Hf_that_was_there_in_r2scan": "O at 1.90, O at 1.96, O at 1.99, O at 2.12, O at 2.16 Å", "the_host_cells_atoms_by_number_of_bonds_in_r2scan": {"Hf": {"5": 3, "6": 8, "7": 5, "8": 2}, "O": {"2": 35, "3": 32, "4": 5}, "Si": {"4": 18}}, "structure_before_relaxing_made_from_the_r2scan_host": {"lattice_angstrom": [[11.216, -0.168, -0.146], [-0.168, 11.274, -0.493], [-0.139, -0.49, 11.715]], "positions_angstrom": {"Hf1": [1.93, 1.25, 8.39], "Hf2": [2.91, 9.06, 1.54], "Hf3": [10.09, 8.39, 4.92], "Hf4": [0.16, 4.84, 1.02], "Hf5": [9.53, 5.81, 10.0], "Hf6": [2.87, 10.13, 9.76], "Hf7": [6.29, 4.38, 2.33], "Hf8": [3.73, 6.86, 9.02], "Hf9": [10.75, 9.46, 1.72], "Hf10": [1.45, 8.65, 7.02], "Hf11": [9.83, 2.53, 3.53], "Hf12": [9.43, 9.12, 8.58], "Hf13": [6.83, 5.53, 8.17], "Hf14": [1.08, 7.36, 10.75], "Hf15": [6.08, 7.21, 0.32], "Hf16": [0.97, 0.13, 5.03], "Hf17": [6.47, 8.53, 9.3], "O18": [9.74, 5.62, 2.14], "O19": [7.27, 0.01, 6.18], "O20": [1.06, 9.47, 5.3], "O21": [1.35, 10.7, 2.19], "O22": [5.61, 6.73, 10.04], "O23": [9.31, 8.12, 2.23], "O24": [11.22, 6.27, -0.28], "O25": [7.49, 9.39, 7.6], "O26": [4.58, 8.04, 1.12], "O27": [2.6, 1.83, 1.89], "O28": [9.45, 2.21, 8.17], "O29": [4.78, 4.81, 3.42], "O30": [7.71, 4.03, 3.76], "O31": [6.89, 4.81, 6.34], "O32": [3.09, 2.79, 7.92], "O33": [0.94, 1.02, 6.74], "O34": [7.64, 3.45, 0.33], "O35": [2.51, 5.75, 4.5], "O36": [10.19, -0.3, 8.95], "O37": [7.93, 9.89, 9.94], "O38": [8.47, 1.25, 4.09], "O39": [7.17, 4.47, 9.86], "O40": [9.7, 3.88, 11.03], "O41": [3.83, 0.64, 9.33], "O42": [7.16, 6.43, 2.04], "O43": [5.62, 9.14, 5.75], "O44": [0.48, 1.97, 9.48], "O45": [6.55, 2.37, 5.43], "O46": [9.89, 2.95, 1.48], "O47": [4.76, 4.96, 8.35], "O48": [11.25, 4.01, 7.08], "O49": [0.69, 6.78, 6.68], "O50": [2.0, 0.77, -0.49], "O51": [8.05, 7.11, 8.97], "O52": [5.71, 2.35, 10.27], "O53": [11.26, 1.35, 3.76], "O54": [1.95, -0.84, 8.53], "O55": [7.51, 0.28, 1.08], "O56": [3.42, 7.96, 6.87], "O57": [9.55, 10.2, 0.39], "O58": [0.28, 7.05, 3.86], "O59": [8.51, 6.8, -0.02], "O60": [8.97, 4.82, 8.13], "O61": [2.76, 0.8, 4.42], "O62": [4.92, 6.66, 5.15], "O63": [4.0, 4.26, 5.93], "O64": [10.4, 7.92, 9.88], "O65": [4.52, 8.95, 9.31], "O66": [2.79, 6.28, 10.58], "O67": [2.41, 8.95, 11.32], "O68": [0.91, 8.43, 1.08], "O69": [9.02, 3.35, 5.86], "O70": [3.8, 10.9, 1.83], "O71": [0.2, 5.91, 9.16], "O72": [5.77, 7.29, 7.58], "O73": [6.1, 0.27, 3.76], "O74": [1.98, 8.13, 9.0], "O75": [10.45, 9.96, 3.64], "O76": [1.57, 5.7, 2.08], "O77": [9.32, 1.36, 10.7], "O78": [4.89, 0.57, -0.14], "O79": [2.42, 5.34, 7.86], "O80": [9.3, 6.49, 4.73], "O81": [10.82, 4.25, 3.93], "O82": [3.54, 2.85, -0.38], "O83": [6.97, 9.04, -0.13], "O84": [8.25, 8.99, 5.14], "O85": [5.72, 2.57, 1.97], "O86": [-0.79, 8.85, 7.06], "O87": [5.74, 5.06, 0.31], "O88": [2.63, 7.98, 3.17], "O89": [1.11, 3.29, 0.37], "Si90": [7.08, 0.92, 4.85], "Si91": [2.23, 2.15, 0.32], "Si92": [10.29, 5.73, 3.76], "Si93": [9.19, 3.06, 0.0], "Si94": [7.47, 3.69, 5.36], "Si95": [4.91, 7.8, 6.26], "Si96": [8.21, -0.95, 0.35], "Si97": [8.7, 6.79, 1.59], "Si98": [3.6, 4.21, 7.48], "Si99": [6.42, 3.61, 10.97], "Si100": [4.05, 5.35, 4.75], "Si101": [7.13, 9.71, 6.02], "Si102": [10.17, 1.27, 9.29], "Si103": [1.81, 6.64, 3.36], "Si104": [4.61, 1.87, -1.09], "Si105": [2.7, 0.56, 2.85], "Si106": [0.77, 5.55, 7.69], "Si107": [9.69, 3.58, 7.34], "Ni108": [5.75, 0.67, 1.84]}}, "gap_in_hse06_ev": 6.01, "gap_in_r2scan_ev": 4.84, "levels": [{"charges": "+1/0", "above_valence_edge_in_hse06_ev": 1.18, "below_conduction_edge_in_hse06_ev": 4.83, "above_valence_edge_in_r2scan_ev": 0.0, "notes_on_hse06": ["Here the spin changes on the atoms beside the Ni, and hardly on the Ni itself."]}, {"charges": "0/−1", "above_valence_edge_in_hse06_ev": 1.19, "below_conduction_edge_in_hse06_ev": 4.82, "above_valence_edge_in_r2scan_ev": 0.72, "notes_on_hse06": ["Here the spin changes on the atoms beside the Ni, and hardly on the Ni itself."]}, {"charges": "−1/−2", "above_valence_edge_in_hse06_ev": 2.48, "below_conduction_edge_in_hse06_ev": 3.53, "above_valence_edge_in_r2scan_ev": 2.01}, {"charges": "−2/−3", "above_valence_edge_in_hse06_ev": 5.74, "below_conduction_edge_in_hse06_ev": 0.27, "above_valence_edge_in_r2scan_ev": 4.73}], "vertical_levels": [{"from_charge": "+1", "to_charge": "0", "above_valence_edge_in_hse06_ev": 2.35, "below_conduction_edge_in_hse06_ev": 3.66}, {"from_charge": "0", "to_charge": "−1", "above_valence_edge_in_hse06_ev": 3.02, "below_conduction_edge_in_hse06_ev": 2.99}, {"from_charge": "−1", "to_charge": "−2", "above_valence_edge_in_hse06_ev": 3.88, "below_conduction_edge_in_hse06_ev": 2.13}, {"from_charge": "−2", "to_charge": "−1", "above_valence_edge_in_hse06_ev": 0.97, "below_conduction_edge_in_hse06_ev": 5.04}, {"from_charge": "−2", "to_charge": "−3", "above_valence_edge_in_hse06_ev": 6.86, "below_conduction_edge_in_hse06_ev": -0.85, "notes_on_hse06": ["Here it lies within the conduction band."]}, {"from_charge": "−3", "to_charge": "−2", "above_valence_edge_in_hse06_ev": 4.15, "below_conduction_edge_in_hse06_ev": 1.86}], "u_by_charge_in_hse06_ev": {"−2": 3.25}, "states_in_hse06": [{"charge": "+1", "unpaired_electrons": 3, "carriers": "on or beside the defect", "lowest_of_the_charges_tried_at_fermi_levels": "below 1.18 eV", "formation_energy_in_r2scan_ev": 10.48, "correction_included_in_hse06_ev": 0.0, "bonds_of_the_added_Ni": "O at 1.78, O at 1.85, O at 1.93, O at 1.94 Å", "new_bonds_between_anions": ["O73–O85 at 1.44 Å"], "atoms_with_most_spin": [{"atom": "Ni108", "spin": 2.13}, {"atom": "O55", "spin": 0.28, "from_the_added_atom_angstrom": 1.8, "bonds": "Si at 1.61, Ni at 1.78 Å"}, {"atom": "O85", "spin": 0.18, "from_the_added_atom_angstrom": 1.9, "bonds": "O at 1.44, Ni at 1.93, Hf at 2.29 Å"}, {"atom": "O78", "spin": 0.17, "from_the_added_atom_angstrom": 1.8, "bonds": "Si at 1.64, Ni at 1.85, Hf at 2.57 Å"}], "other_minima": [{"uncorrected_energy_over_this_in_hse06_ev": 0.6, "unpaired_electrons": 1, "carriers": "some trapped elsewhere in the film"}, {"uncorrected_energy_over_this_in_hse06_ev": 0.68, "unpaired_electrons": 3}, {"uncorrected_energy_over_this_in_hse06_ev": 0.7, "unpaired_electrons": 1}, {"uncorrected_energy_over_this_in_hse06_ev": 0.71, "unpaired_electrons": 5, "carriers": "some trapped elsewhere in the film"}, {"uncorrected_energy_over_this_in_hse06_ev": 0.72, "unpaired_electrons": 5}, {"uncorrected_energy_over_this_in_hse06_ev": 0.93, "unpaired_electrons": 3}, {"uncorrected_energy_over_this_in_hse06_ev": 1.03, "unpaired_electrons": 1}], "unpaired_electrons_tried_in_either_method": [1, 3, 5], "starts": {"HSE06": 10, "r²SCAN": 26}, "largest_force_ev_per_angstrom": 0.026, "relaxed_positions_of_atoms_that_moved_over_0.15_angstrom": {"O19": [6.88, 0.0, 5.89], "O25": [7.38, 9.52, 7.54], "O29": [4.9, 4.68, 3.44], "O31": [7.0, 5.04, 6.36], "O45": [6.64, 2.57, 5.66], "O55": [7.37, 0.13, 1.24], "O70": [3.97, 10.89, 1.8], "O73": [5.81, 1.21, 3.63], "O84": [8.27, 9.19, 5.12], "O85": [5.99, 2.11, 2.52], "Si90": [7.01, 1.21, 4.86], "Si94": [7.57, 3.87, 5.45], "Si105": [2.87, 0.54, 2.85], "Ni108": [5.65, 0.51, 1.49]}}, {"charge": "0", "unpaired_electrons": 4, "carriers": "on or beside the defect", "lowest_of_the_charges_tried_at_fermi_levels": "above 1.18 eV and below 1.19 eV", "formation_energy_in_r2scan_ev": 10.48, "bonds_of_the_added_Ni": "O at 1.79, O at 1.81, O at 1.96, O at 1.97, O at 2.22 Å", "atoms_with_most_spin": [{"atom": "Ni108", "spin": 2.16}, {"atom": "O73", "spin": 0.91, "from_the_added_atom_angstrom": 2.2, "bonds": "Si at 1.67, Ni at 2.22 Å"}, {"atom": "O85", "spin": 0.31, "from_the_added_atom_angstrom": 1.8, "bonds": "Ni at 1.79, Hf at 1.92 Å"}, {"atom": "O55", "spin": 0.23, "from_the_added_atom_angstrom": 1.8, "bonds": "Si at 1.59, Ni at 1.81 Å"}], "other_minima": [{"uncorrected_energy_over_this_in_hse06_ev": 0.02, "unpaired_electrons": 2}, {"uncorrected_energy_over_this_in_hse06_ev": 0.66, "unpaired_electrons": 0}], "unpaired_electrons_tried_in_either_method": [0, 2, 4], "starts": {"HSE06": 3, "r²SCAN": 21}, "largest_force_ev_per_angstrom": 0.024, "relaxed_positions_of_atoms_that_moved_over_0.15_angstrom": {"Hf7": [6.27, 4.22, 2.29], "O55": [7.32, 0.21, 1.17], "O57": [9.44, 10.28, 0.47], "O73": [6.26, 0.23, 3.69], "O85": [5.67, 2.42, 1.97], "Ni108": [5.62, 0.67, 1.61]}}, {"charge": "−1", "unpaired_electrons": 3, "carriers": "on or beside the defect", "lowest_of_the_charges_tried_at_fermi_levels": "above 1.19 eV and below 2.48 eV", "formation_energy_in_r2scan_ev": 11.19, "correction_included_in_hse06_ev": 0.34, "bonds_of_the_added_Ni": "O at 1.80, O at 1.81, O at 1.82, O at 1.98 Å", "atoms_with_most_spin": [{"atom": "Ni108", "spin": 2.17}, {"atom": "O73", "spin": 0.26, "from_the_added_atom_angstrom": 1.8, "bonds": "Si at 1.60, Ni at 1.81 Å"}, {"atom": "O85", "spin": 0.2, "from_the_added_atom_angstrom": 1.8, "bonds": "Ni at 1.82, Hf at 1.88 Å"}, {"atom": "O55", "spin": 0.19, "from_the_added_atom_angstrom": 1.8, "bonds": "Si at 1.58, Ni at 1.80 Å"}], "other_minima": [{"uncorrected_energy_over_this_in_hse06_ev": 0.3, "unpaired_electrons": 1}], "unpaired_electrons_tried_in_either_method": [1, 3], "starts": {"HSE06": 2, "r²SCAN": 20}, "largest_force_ev_per_angstrom": 0.025, "relaxed_positions_of_atoms_that_moved_over_0.15_angstrom": {"Hf7": [6.26, 4.18, 2.3], "O32": [2.99, 2.83, 7.81], "O41": [3.78, 0.78, 9.24], "O55": [7.26, 0.16, 1.2], "O57": [9.42, 10.29, 0.48], "O73": [6.06, 0.15, 3.95], "O78": [4.84, 0.41, -0.4], "O85": [5.71, 2.39, 2.13], "Si96": [8.07, -0.97, 0.44], "Ni108": [5.83, 0.58, 2.21]}}, {"charge": "−2", "unpaired_electrons": 2, "carriers": "on or beside the defect", "lowest_of_the_charges_tried_at_fermi_levels": "above 2.48 eV and below 5.74 eV", "formation_energy_in_r2scan_ev": 13.21, "correction_included_in_hse06_ev": 0.93, "bonds_of_the_added_Ni": "O at 1.87, O at 1.92, O at 1.98, O at 2.14 Å", "atoms_with_most_spin": [{"atom": "Ni108", "spin": 1.78}], "unpaired_electrons_tried_in_either_method": [0, 2], "starts": {"HSE06": 1, "r²SCAN": 20}, "largest_force_ev_per_angstrom": 0.015, "relaxed_positions_of_atoms_that_moved_over_0.15_angstrom": {"Hf2": [2.81, 9.26, 1.63], "Hf4": [0.19, 4.71, 1.12], "Hf6": [2.94, 10.26, 9.97], "Hf11": [9.65, 2.48, 3.55], "Hf16": [1.02, 0.03, 4.84], "O19": [6.97, 0.06, 6.1], "O21": [1.3, 10.53, 2.38], "O24": [11.36, 6.11, -0.29], "O25": [7.36, 9.51, 7.61], "O27": [3.17, 1.87, 2.45], "O31": [7.04, 5.08, 6.33], "O33": [0.98, 0.89, 6.65], "O38": [8.09, 1.33, 4.06], "O40": [9.82, 3.78, 11.07], "O41": [3.63, 0.87, 9.48], "O44": [0.52, 1.82, 9.55], "O45": [6.57, 2.61, 5.75], "O50": [2.28, 0.72, 0.11], "O53": [11.07, 1.32, 3.88], "O54": [1.98, -0.83, 8.71], "O61": [2.97, 0.5, 4.71], "O70": [4.08, 10.83, 1.95], "O73": [5.41, 1.03, 4.08], "O78": [5.01, 0.53, -0.34], "O82": [3.7, 2.85, 0.02], "O84": [8.25, 9.13, 5.21], "O85": [5.89, 2.52, 1.88], "O89": [1.31, 3.11, 0.97], "Si90": [6.76, 1.2, 4.96], "Si91": [2.56, 2.09, 0.93], "Si94": [7.52, 3.87, 5.42], "Si105": [3.9, 0.79, 3.46], "Ni108": [5.81, 0.65, 1.47]}}, {"charge": "−3", "unpaired_electrons": 1, "carriers": "on or beside the defect", "lowest_of_the_charges_tried_at_fermi_levels": "above 5.74 eV", "formation_energy_in_r2scan_ev": 17.94, "correction_included_in_hse06_ev": 1.94, "bonds_of_the_added_Ni": "O at 1.85, O at 1.93, O at 1.99 Å", "atoms_with_most_spin": [{"atom": "Ni108", "spin": 0.96}], "other_minima": [{"uncorrected_energy_over_this_in_hse06_ev": 0.41, "unpaired_electrons": 1}, {"uncorrected_energy_over_this_in_hse06_ev": 0.57, "unpaired_electrons": 3, "carriers": "some trapped elsewhere in the film"}], "unpaired_electrons_tried_in_either_method": [1, 3], "starts": {"HSE06": 3, "r²SCAN": 25}, "largest_force_ev_per_angstrom": 0.026, "relaxed_positions_of_atoms_that_moved_over_0.15_angstrom": {"Hf1": [1.92, 1.23, 8.24], "Hf2": [2.8, 9.2, 1.62], "Hf4": [0.21, 4.66, 1.11], "Hf5": [9.67, 5.7, 10.06], "Hf6": [2.95, 10.25, 9.93], "Hf11": [9.63, 2.49, 3.54], "Hf16": [1.02, 0.04, 4.8], "O19": [7.0, 0.1, 6.13], "O20": [0.92, 9.42, 5.3], "O21": [1.27, 10.52, 2.35], "O24": [11.4, 6.06, -0.29], "O25": [7.35, 9.52, 7.59], "O26": [4.45, 7.95, 1.12], "O27": [3.29, 1.78, 2.36], "O30": [7.74, 4.18, 3.88], "O31": [7.04, 5.09, 6.38], "O32": [3.05, 2.82, 7.77], "O33": [0.95, 0.88, 6.63], "O34": [7.67, 3.43, 0.19], "O38": [8.1, 1.36, 4.08], "O40": [9.82, 3.75, 11.07], "O41": [3.63, 0.88, 9.42], "O42": [7.18, 6.56, 1.95], "O44": [0.55, 1.8, 9.53], "O45": [6.56, 2.64, 5.74], "O50": [2.28, 0.69, 0.06], "O51": [8.01, 7.23, 8.88], "O52": [5.65, 2.49, 10.13], "O53": [11.07, 1.35, 3.85], "O55": [7.64, 0.43, 1.01], "O59": [8.69, 6.81, -0.06], "O61": [2.92, 0.59, 4.66], "O64": [10.42, 7.77, 9.85], "O70": [4.03, 10.62, 2.13], "O71": [0.3, 5.78, 9.18], "O73": [5.4, 0.99, 4.15], "O74": [1.92, 7.99, 8.96], "O78": [5.03, 0.39, -0.54], "O81": [10.68, 4.22, 3.87], "O82": [3.77, 2.78, -0.03], "O84": [8.21, 9.15, 5.18], "O85": [6.05, 2.7, 2.14], "O89": [1.38, 3.1, 0.95], "Si90": [6.75, 1.22, 4.96], "Si91": [2.62, 2.04, 0.88], "Si94": [7.53, 3.89, 5.46], "Si101": [7.03, 9.82, 6.01], "Si105": [3.95, 0.71, 3.44], "Ni108": [5.87, 1.2, 1.07]}}]}